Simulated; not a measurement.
{"formula": "TaMoC", "space_group": "P4/nmm", "property": "surface energy and work function", "of": {"face": "(1 0 0)", "termination": "half a plane of TaMoC, with TaMoC at 1.58 Å beneath it as cut"}, "method": {"name": "r²SCAN on a slab", "program": "dft", "known_error": "In our r²SCAN tests, work functions were 0.2 eV too low on average and up to 0.7 (37 faces of 16 crystals), and five elements' mean surface energies within 21% of measurement; compounds' are untested."}, "notes": ["The surface stress is rough: in our test on one face of a metal, it went from 0.8 to 1.9 N/m with the mesh and the thickness.", "The cut leaves half of one plane on each side, and a face that ends in a whole plane can have very different values.", "The cut breaks 20.5 Mo–Mo (2.61 to 3.17 Å), 20.5 Ta–Ta (3.15 to 3.17 Å), 16.4 Ta–C (2.24 Å) and 16.4 Ta–Mo (3.05 Å) bonds per nm², for the two new faces together.", "The slab is bare and stoichiometric. A learned potential (PET-OMat) chose its cut and starting positions, from which r²SCAN relaxed it. A reconstruction may have been missed, and no other thickness was tried.", "The values leave out spin–orbit coupling."], "values": {"surface_energy_J_per_m2": 3.16, "work_function_eV": 3.93, "tensile_surface_stress_averaged_over_directions_N_per_m": 2.2, "outer_atoms_move_out_from_slab_middle_A": {"Ta": -0.27, "Mo": -0.15, "C": -0.09}}, "structure": {"origin_choice": 2, "cell": {"a": 3.168, "c": 7.684}, "sites": [["Ta", "2c", 0.25, 0.25, 0.1437], ["Mo", "2c", 0.25, 0.25, 0.587], ["C", "2c", 0.25, 0.25, 0.8627]], "relaxed_in": "r²SCAN", "starting_structure": "a guess, made by putting other elements into another crystal's structure, and relaxing or resizing it with learned potentials", "slab": {"atoms": 60, "thickness_A": 15.8, "surface_cell": {"a": 6.34, "b": 7.68, "gamma": 90.0}}}, "ground_state": {"method": "r²SCAN", "program": "dft", "energy_above_hull_meV_per_atom": 3, "magnetic_order": "none"}, "notes_on_the_results": {"notes": ["Another cut of this face gives 3.32 J/m²."]}, "run_times": {"this_property": ["The learned potential PET-OMat, first guess at the structure, which DFT may not use (6 atoms): 7 s on 4 vCPUs (Intel Xeon).", "The learned potential PET-OMat, screening and relaxations of candidate slabs, 3 runs (at most 112 atoms): from 26 s (1 face) to 2.3 min (14 faces) on 16 vCPUs (AMD EPYC), summing to 3.4 min.", "r²SCAN relaxation in a fixed cell, 4 runs (cell with vacuum): from 10 s (12 atoms, 144 k-points, 6 steps) to 92 s (60 atoms, 30 k-points, 6 steps) on 16 vCPUs (AMD EPYC), summing to 2.7 min.", "r²SCAN single point, 4 runs: from 21 s (12 atoms, 1,512 k-points) to 2.3 min (60 atoms, 72 k-points, cell with vacuum) on 16 vCPUs (AMD EPYC), summing to 3.8 min.", "r²SCAN single point, 4 runs: from 19 s (6 atoms, 2,916 k-points) to 54 s (6 atoms, 3,016 k-points) on 4 vCPUs (AMD EPYC), summing to 2.2 min.", "Together these used 2.8 vCPU-hours.", "These runs were for 4 cuts of its faces together."]}}